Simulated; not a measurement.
{"formula": "ZnSiAs2", "space_group": "I-42d", "property": "cell", "units": {"volume": "Å³ per atom", "a": "Å", "c": "Å"}, "notes": ["A calculated cell leaves out zero-point and thermal expansion, unless its method names them.", "The starting structure is a calculated one from the Materials Project, with 8 atoms in the primitive cell.", "A method without structure_from relaxed the crystal itself. Its time sums all of its runs on this crystal, with any search of magnetic orders. A method with structure_from starts from that ground state, whose runs its time leaves out, and so does one with relaxed_again_from, which then relaxes the crystal by its own method. Runs on elements and free atoms, which many crystals share, are mostly left out too. Machines differ, so like runs' times can differ severalfold. K-points are counted before symmetry."], "calculated": {"the local density approximation": [{"method": "LDA", "program": "dft", "values": {"volume": 20.71, "a": 5.531, "c": 10.833}, "vCPU_hours": 0.078, "longest_run": "LDA single point with band energies (8 atoms, 147 k-points, bands at 90 k-points): 24 s on 4 vCPUs (Intel Xeon)"}], "GGAs": [{"method": "BLYP", "program": "dft", "values": {"volume": 23.44, "a": 5.772, "c": 11.256}, "vCPU_hours": 0.12, "longest_run": "BLYP relaxation (8 atoms, 5×5×5 k-mesh, 3 steps): 22 s on 4 vCPUs (Intel Xeon)"}, {"method": "PBE", "program": "dft", "values": {"volume": 22.18, "a": 5.668, "c": 11.046}, "vCPU_hours": 0.091, "longest_run": "PBE single point with band energies (8 atoms, 147 k-points, bands at 70 k-points): 22 s on 4 vCPUs (Intel Xeon)"}, {"method": "PBEsol", "program": "dft", "values": {"volume": 21.28, "a": 5.586, "c": 10.912}, "vCPU_hours": 0.06, "longest_run": "PBEsol relaxation (8 atoms, 75 k-points, 4 steps): 13 s on 4 vCPUs (AMD EPYC)"}, {"method": "revPBE", "program": "dft", "values": {"volume": 22.64, "a": 5.71, "c": 11.111}, "vCPU_hours": 0.096, "longest_run": "revPBE relaxation (8 atoms, 75 k-points, 7 steps): 23 s on 4 vCPUs (AMD EPYC)"}, {"method": "RPBE", "program": "dft", "values": {"volume": 22.83, "a": 5.727, "c": 11.135}, "vCPU_hours": 0.09, "longest_run": "RPBE relaxation (8 atoms, 75 k-points, 6 steps): 20 s on 4 vCPUs (AMD EPYC)"}], "GGAs with dispersion forces": [{"method": "PBE+D3", "program": "dft", "values": {"volume": 21.33, "a": 5.595, "c": 10.903}, "vCPU_hours": 0.05, "longest_run": "PBE+D3 single point (8 atoms, 75 k-points, spin-polarised): 11 s on 4 vCPUs (AMD EPYC)"}, {"method": "revPBE+D3", "program": "dft", "values": {"volume": 20.93, "a": 5.562, "c": 10.822}, "vCPU_hours": 0.054, "longest_run": "revPBE+D3 relaxation (8 atoms, 75 k-points, 4 steps): 17 s on 4 vCPUs (Intel Xeon)"}], "meta-GGAs": [{"method": "r²SCAN", "program": "dft", "values": {"volume": 21.46, "a": 5.606, "c": 10.926}, "vCPU_hours": 0.073, "longest_run": "r²SCAN single point (8 atoms, 75 k-points, spin-polarised): 21 s on 4 vCPUs (AMD EPYC)"}, {"method": "r²SCAN+D3", "program": "dft", "values": {"volume": 21.12, "a": 5.575, "c": 10.871}, "vCPU_hours": 0.084, "longest_run": "r²SCAN+D3 single point (8 atoms, 75 k-points, spin-polarised): 25 s on 4 vCPUs (AMD EPYC)"}, {"method": "r²SCAN+D4", "program": "dft", "values": {"volume": 21.22, "a": 5.584, "c": 10.888}, "vCPU_hours": 0.1, "longest_run": "r²SCAN+D4 relaxation (8 atoms, 75 k-points, 4 steps): 25 s on 4 vCPUs (Intel Xeon)"}, {"method": "r²SCAN+rVV10", "program": "dft", "values": {"volume": 21.24, "a": 5.586, "c": 10.893}, "vCPU_hours": 0.16, "longest_run": "r²SCAN+rVV10 relaxation (8 atoms, 75 k-points, 4 steps): 50 s on 4 vCPUs (Intel Xeon)"}], "hybrid functionals": [{"method": "B3LYP", "program": "dft", "values": {"volume": 22.57, "a": 5.704, "c": 11.097}, "vCPU_hours": 0.83, "longest_run": "B3LYP relaxation (8 atoms, 32 k-points, 5 steps): 2.2 min on 16 vCPUs (AMD EPYC)"}, {"method": "HSE06", "program": "dft", "values": {"volume": 21.66, "a": 5.632, "c": 10.927}, "vCPU_hours": 0.85, "longest_run": "HSE06 relaxation (8 atoms, 32 k-points, 4 steps): 2.0 min on 16 vCPUs (AMD EPYC)"}, {"method": "HSE06+D3", "program": "dft", "values": {"volume": 20.8, "a": 5.554, "c": 10.785}, "vCPU_hours": 0.97, "longest_run": "HSE06+D3 relaxation (8 atoms, 32 k-points, 4 steps): 1.9 min on 16 vCPUs (Intel Xeon)"}, {"method": "HSEsol", "program": "dft", "values": {"volume": 21.09, "a": 5.576, "c": 10.851}, "vCPU_hours": 0.9, "longest_run": "HSEsol relaxation (8 atoms, 32 k-points, 4 steps): 1.9 min on 16 vCPUs (Intel Xeon)"}, {"method": "PBE0", "program": "dft", "values": {"volume": 21.61, "a": 5.627, "c": 10.919}, "vCPU_hours": 0.99, "longest_run": "PBE0 relaxation (8 atoms, 32 k-points, 4 steps): 1.9 min on 16 vCPUs (Intel Xeon)"}, {"method": "r²SCAN0", "program": "dft", "values": {"volume": 21.26, "a": 5.596, "c": 10.864}, "vCPU_hours": 1.0, "longest_run": "r²SCAN0 relaxation (8 atoms, 32 k-points, 4 steps): 2.1 min on 16 vCPUs (Intel Xeon)"}, {"method": "r²SCANh", "program": "dft", "values": {"volume": 21.37, "a": 5.601, "c": 10.898}, "vCPU_hours": 0.52, "longest_run": "r²SCANh single point with band energies (8 atoms, 5×5×5 k-mesh, bands at 3 k-points): 56 s on 16 vCPUs (AMD EPYC)"}]}}